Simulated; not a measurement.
{"formula": "H2I3", "space_group": "Fdd2", "property": "optical response and colour of a metal", "method": {"name": "r²SCAN+rVV10", "program": "dft", "known_error": "In our tests on 21 metals, its reflectance near 633 nm missed the measured one by 4 percentage points in the median, but by 19 to 28 in copper, TiN and AuAl₂, and in an earlier test by 38 in VN."}, "notes": ["The spectrum is that of independent particles, without local fields or spin–orbit coupling. The free electrons' damping isn't calculated, but taken as 0.1 eV. The transitions between bands are smeared by 0.1 eV, and their lifetimes, which would smooth peaks and dips, are left out.", "A reflectance is a flat surface's at normal incidence, and the colour is that of its mirror reflection in daylight. They and ε are means over polarisations. The film is free-standing and has that mean ε, and the sunlight is AM1.5G. The sphere is far smaller than the wavelength, and a value for a range is a mean over photon energy.", "The lowest plasmon is taken as the first energy at which ε₁ rises through zero with an ε₂ under 2, or under 5 if that zero is sharp. The strongest peak of energy loss can lie far higher."], "caution": "Some of these results are doubtful; see the notes after them.", "structure": {"cell": {"a": 2.966, "b": 26.321, "c": 15.75}, "sites": [["H", "16b", 0.0641, 0.0122, 0], ["I", "8a", 0, 0, 0.7353], ["I", "16b", 0.099, 0.3752, 0.1102]], "relaxed_in": "r²SCAN+rVV10", "starting_structure": "a calculated one from the Alexandria database"}, "values": {"unscreened_plasma_energy_of_free_electrons_eV": 5.54, "least_unscreened_plasma_energy_over_polarisations_eV": 1.48, "polarisation_of_plasmon_and_onset": "along a", "lowest_plasmon_eV": 5.14, "interband_onset_eV": null, "reflectance_percent": {"450 nm": 35, "550 nm": 33, "633 nm": 34, "650 nm": 35}, "permittivity_at_633_nm": {"ε1": -6.3, "ε2": 0.58}, "interband_ε2": {"0.5 eV": 8.3, "0.75 eV": 2.1, "1 eV": 1.1, "1.25 eV": 0.94, "1.5 eV": 0.64, "2 eV": 0.16, "3 eV": 0.02, "5 eV": 0.02}, "plasmonic_quality_−ε1/ε2_at_633_nm": 11, "colour_CIELAB": {"L*": 65, "a*": 1, "b*": -1, "C*": 2}, "sunlight_absorbed_by_an_opaque_piece_percent": 45, "daylight_through_a_10_nm_film_percent": 89, "width_of_hyperbolic_range_eV": 3.6, "absorption_of_a_small_sphere_in_water_um2_per_um3": {"400 to 700 nm": 1.6, "700 to 1350 nm": 20}, "mean_interband_ε2_from_800_to_2500_nm": 1.9}, "ground_state": {"method": "r²SCAN+rVV10", "program": "dft", "energy_above_hull_meV_per_atom": 90, "magnetic_order": "none"}, "notes_on_the_results": {"notes": ["The free electrons' plasma energy is 5.54 eV (9.3 along a, 1.6 along b and 1.5 along c). The plasmon is given for light polarised along a, where the crystal conducts best. With the transitions between bands, the lowest plasmon lies at 5.14 eV, where that polarisation's ε₁ rises through zero and ε₂, with the free electrons' part, is 0.07. By axis, the lowest plasmons are: 5.14 eV along a, 1.81 eV along b and 1.41 eV along c.", "For light polarised along a, the ε₂ of the transitions between bands is already over 1 at 0.3 eV, the lowest energy that is looked at, so no onset is given. But it falls under 1 higher up. Counting only energies below 5 eV, it stays there longest from 1.52 eV, and that stretch ends at 6.75 eV. A clear window, in which it stays under 1 just above the plasmon, is looked for only where the plasmon lies under 5 eV.", "At 633 nm, by axis, ε is −21 + 1.4i along a, 0.45 + 0.18i along b and 1.4 + 0.16i along c. Depending on the polarisation, it reflects 97% along a, 4% along b and 1% along c, a contrast of 96 points.", "Between 0.5 and 5 eV, a small sphere of it in water absorbs with its most prominent peak at 3.75 eV, where its cross-section for each volume is 732 μm² per μm³ and ε is −3.5 + 0.18i for the polarisation that absorbs most. The sphere's plasmon needs ε₁ near −3.5 and a small ε₂.", "From 1.50 eV to 5.10 eV the crystal is hyperbolic: ε₁ is negative for one polarisation and positive for another, and in both larger in size than ε₂. The loss matters least at 3.16 eV, where ε is −6.2 + 0.30i along a, 2.3 + 0.02i along b and 2.6 + 0.02i along c. Its lower end is set by the positive ε₁, and just beyond it ε is 0.34 + 0.35i along c. Its upper end is set by the negative ε₁, and just beyond it ε is −0.07 + 0.07i along a.", "Local fields would change ε most for light polarised perpendicular to its chains. Its free electrons move almost only along one direction. Such a metal often opens a gap by a Peierls distortion, which needs a larger cell or less symmetry than the relaxation allows.", "The remaining notes are on the crystal's structure and ground state.", "The crystal's relaxation moved far from the starting structure.", "In our runs, under 1% of the halogen-rich crystals that began from a measured structure were metals without moments. So the real crystal may distort, split its valences or take moments, and have a gap, though HSE06 seldom opened one in such a metal's own structure."]}, "run_times": {"this_property": ["r²SCAN+rVV10 single point with independent-particle optics (10 atoms, 225 k-points, 139 bands, k·p interpolation between the k-points): 44 s on 16 vCPUs (Intel Xeon)."]}}